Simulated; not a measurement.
{"title": "Selective deposition: a molecule's loss from a full layer of EtOH [ethanol] on hydroxylated monoclinic ZrO₂(-111), with 4.5 bridging OH per nm², by heat", "notation": "A star marks what is bound to the surface. Where an atom or a bond is called the face's, it may be the layer's.", "scope": "Only a few sorts of loss were searched, and “the by-product” is whatever leaves the layer. The molecule's going back as it came isn't among them. A step that takes a proton of the face's was tried only for a molecule with one nearby. No other isomer of what leaves was searched.", "series": [{"series": "Selective deposition: a molecule's loss from a layer of EtOH [ethanol] on each surface, by heat", "what_changes": "the surface"}, {"series": "Selective deposition: a molecule's loss from a layer of each inhibitor on hydroxylated monoclinic ZrO₂(-111), with 4.5 bridging OH per nm², by heat", "what_changes": "the inhibitor"}], "method": {"slab": "The slab was cut from the bulk crystal, with 3 trilayers, of which the lowest is held. Water was split on it, at places that were sought with the learned potential PET-MAD and ranked in r²SCAN+rVV10. Its back has the same ending, which is held too. It carries a layer of C₂H₅O from EtOH, held by O–Zr bonds, in place of some of the face's OH (EtOH + OH* → C₂H₅O* + H₂O), with 6 in the cell, or 4.5 per nm². Learned potentials proposed that packing, and it's full by our own criterion. For each sort of loss up to three molecules were tried, from the half that the potential finds better held (or the nearest pairs, for a disulfide), and the easiest is given. A weaker one may go sooner, and the last ones later. For this record DFT relaxed all but the 45 held atoms of the slab's 162 (Zr₃₆C₁₂H₃₆O₇₈), in a periodic cell of 11.97 by 12.18 Å at 114° (1.33 nm²) that is 30 Å high.", "dft": "Plane-wave PAW DFT, with a cutoff of 540 eV (around which the plane waves fade out), the Γ point alone, Gaussian smearing of 0.01 eV and a dipole correction. Each gas is one molecule in a box, at the same cutoff. Structures were converged on r²SCAN+rVV10's own forces, to 0.03 eV/Å unless a doubt says otherwise, by our optimiser, in which a learned potential only chooses the next point. Each energy is then a single point with a search for lower electronic states, magnetic ones included. The values in HSE06-D3(BJ), optB88-vdW, rev-vdW-DF2 and ωB97M-V are such single points on r²SCAN+rVV10's structures, and not those methods' own minima or saddles.", "search_for_reactions": "The sorts of reaction were chosen by rule, from the molecule's groups and the face's sites. Each was searched with the potential PET-MAD (PET-MAD-S 1.6, learned from r²SCAN without spin), with D3(BJ) added, from many conformers at a few sites of each kind, by climbing from half-made bonds and by driving them. DFT followed the likeliest paths of the likeliest sorts, going by their tops and by how firmly their products are held. A product is its own path's, and a lower one may lie at another site. A saddle has a negative curvature in DFT, and was followed down on both sides. No barrier was searched for between the layer and a path's own start. A lower path, or another reaction altogether, may exist.", "warnings": "The optimiser's points go through the program's interface for dynamics, which can warn of a trajectory's energy whenever the search jumps to an unrelated structure. A real change of electronic state at a given structure shows against its single point, and is then listed as a doubt.", "states": "All of these are r²SCAN+rVV10's, unless a key names another method. An atom's number is its place in the cell, and a bonded neighbour is any atom within about 1.3 times the sum of the covalent radii, which at a saddle can be a mere contact. Energies count from the surface before the step, with any arriving gas far away. An imaginary wavenumber is from DFT's curvature along a direction that the optimiser's model gave, so its size is a lower limit. A slab's gap and edges are those of the whole thin slab at its k-points, surface states and underside included, so they aren't the material's own. Where a molecule has no bound empty level, its LUMO is a state of its box. The dipole is the whole cell's, and is positive where its positive end is on top. Lists of vibrations hold the other atoms still, and so can give a smaller imaginary one. Positions are those of the molecule and the atoms that hold it, with the vacuum along +z."}, "known_errors": ["This method's transition states missed our check against measurements: r²SCAN+rVV10 put 18 of 19, mostly of small molecules on silicon and metals, lower against the gas than experiments do, and was off by 0.38 eV on average (76% of their mean size, or 3.7 decades in a rate at 250 °C), and rev-vdW-DF2 by 0.30 eV (59%). A second check judged r²SCAN+rVV10's mean errors by pass marks that we fixed beforehand. Its measurements are mostly of small molecules, and its desorptions mostly of weakly bound ones, near 200 K. The 55 free-energy barriers to desorption from metals were 22% off, mostly too high, which passes, but is no better than guessing one value for all (rev-vdW-DF2 was 30% off, mostly too low, and misses). Without Au and Ag r²SCAN+rVV10's error is 32%, which would miss. The 31 on bare oxides and graphite were 18% off, which passes (rev-vdW-DF2 was 29% off, and misses). The 20 prefactors of desorption were 1.5 decades off, mostly too high, which only just passes, but is no better than guessing one value for all. The 16 free-energy barriers to a first reaction on metals were 26% off, mostly too low, which misses (rev-vdW-DF2 was 26% off, mostly too low, and misses). The 14 free-energy barriers to a layer's decomposition on metals were 51% off, mostly too high, which misses, and is no better than guessing one value for all (rev-vdW-DF2 was 50% off, and misses). The worst was four times too high, in a perfect layer that left its fragments no free site, and 3 more layers gave no value. The 10 chances that a precursor reacts at a collision were 4.2 decades off, too high in 8, which misses, and is no better than guessing one value for all (rev-vdW-DF2 was 4.0 decades off, too high in 8, and misses). About half of those references are our estimates from the dose that saturates a face, whereas the calculation is for its best site. The 12 chances that H₂ or CH₄ reacts at a collision with a metal were 1.6 decades off, too high in 12, which passes (rev-vdW-DF2 was 1.0 decades off, too high in 10, and passes). The 43 full layers' densities were 27% off, which misses. On metals the outcome was right for 42 of 43 molecules that react on heating, and 18 of 27 that leave whole, which misses. Another 5 of its slowest cases hadn't ended. No rate was checked for a precursor of Mo, Ru or Hf, on a native oxide, or for any precursor on a layer.", "Outside the rates, energies are electronic ones, extrapolated to no smearing, with no zero-point, thermal or entropy terms and no spin–orbit coupling. They hold for this slab and coverage, and the slab's size wasn't varied for this case.", "The layer is one small, perfect patch, and its neighbours' rearranging adds noise to every energy. A molecule beside a gap, a step or an earlier loss may go much sooner. One that has made further bonds to the face or to its neighbours, which this layer leaves out, may go much later.", "These are calculated steps on ideal slabs, and no forecast of whether or where a film grows, even where the methods agree. A rule that we built on such steps called 22 of 50 published cases of selective deposition rightly (44%), where always saying “no selectivity” gets 25."], "reactions": [{"sort": "loss of an alkene", "equation": "C₂H₅O* → C₂H₄ + O* + H*", "reacting_bonds": {"where_the_path's_search_began": "with a hydrogen going to an O atom bonded to three Zr, for the third molecule that was tried", "bonds_to_form": ["H158–O106"], "bonds_to_break": ["O157–C156", "C155–H158"]}, "outcome": "Two saddles were found on the path.", "values": [{"quantity": "energy of the highest saddle, from the surface before it", "eV": {"r²SCAN+rVV10": 1.68, "HSE06-D3(BJ)": 1.68, "optB88-vdW": 1.7, "rev-vdW-DF2": 1.68, "ωB97M-V": 1.76}, "agreement": "The slab's 5 methods with dispersion agree on the sign, and span 0.08 eV, or 5% of r²SCAN+rVV10's value."}, {"quantity": "reaction energy with all the products on the surface, from the surface before it", "eV": {"r²SCAN+rVV10": 0.94, "HSE06-D3(BJ)": 0.92, "optB88-vdW": 0.93, "rev-vdW-DF2": 0.95, "ωB97M-V": 0.89}, "agreement": "The slab's 5 methods with dispersion agree on the sign, and span 0.06 eV, or 6% of r²SCAN+rVV10's value."}, {"quantity": "reaction energy with the by-product in the gas, from the surface before it", "eV": {"r²SCAN+rVV10": 1.34, "HSE06-D3(BJ)": 1.36, "optB88-vdW": 1.33, "rev-vdW-DF2": 1.24, "ωB97M-V": 1.32}, "agreement": "The slab's 5 methods with dispersion agree on the sign, and span 0.12 eV, or 9% of r²SCAN+rVV10's value."}, {"quantity": "desorption energy of the by-product, which includes the surface's relaxation afterwards, with no barrier searched for", "eV": {"r²SCAN+rVV10": 0.4, "HSE06-D3(BJ)": 0.43, "optB88-vdW": 0.4, "rev-vdW-DF2": 0.29, "ωB97M-V": 0.43}, "agreement": "The slab's 5 methods with dispersion agree on the sign, and span 0.14 eV, or 35% of r²SCAN+rVV10's value."}], "states": [{"state": "the path's start", "is": "a minimum", "energy_eV": 0.0, "lengths_Å": {"H158–O106": 3.57, "O157–C156": 1.42, "C155–H158": 1.09}}, {"state": "saddle 1", "is": "a saddle", "energy_eV": 1.46, "lengths_Å": {"H158–O106": 1.18, "O157–C156": 1.43, "C155–H158": 1.51}, "angles_deg": {"C155–H158–O106": 166}, "imaginary_wavenumber_per_cm": 1074, "bonded_neighbours_Å": {"O106": "H158 1.18, Zr101 2.17, Zr99 2.27, Zr104 2.39", "C155": "H160 1.09, H159 1.10, C156 1.52, Zr104 2.45", "C156": "H162 1.09, H161 1.10, O157 1.43, C155 1.52, Zr104 2.84", "O157": "C156 1.43, Zr93 2.08, Zr104 2.21", "H158": "O106 1.18, Zr104 2.16"}, "bader_charges_e": {"O106": -1.33, "C155": -0.42, "C156": 0.53, "O157": -1.25, "H158": 0.47}, "gap_eV": {"r²SCAN+rVV10": 3.72, "HSE06-D3(BJ)": 4.67}, "dipole_e_Å": 0.29, "other_bonds_since_the_reactants": "Zr104–C155 and Zr104–H158 formed"}, {"state": "intermediate 1", "is": "a minimum", "energy_eV": 1.15, "lengths_Å": {"H158–O106": 0.97, "O157–C156": 1.44, "C155–H158": 2.44}, "other_bonds_since_the_reactants": "Zr104–C155 formed"}, {"state": "saddle 2", "is": "a saddle", "energy_eV": 1.68, "lengths_Å": {"H158–O106": 0.97, "O157–C156": 1.86, "C155–H158": 2.63}, "angles_deg": {"C155–H158–O106": 113}, "imaginary_wavenumber_per_cm": 397, "bonded_neighbours_Å": {"O106": "H158 0.97, Zr101 2.26, Zr99 2.37, Zr104 2.42", "C155": "H160 1.08, H159 1.08, C156 1.40, Zr104 2.49", "C156": "H162 1.08, H161 1.08, C155 1.40, Zr104 2.84", "O157": "Zr93 1.99, Zr104 2.13", "H158": "O106 0.97"}, "bader_charges_e": {"O106": -1.33, "C155": -0.3, "C156": 0.14, "O157": -1.17, "H158": 0.6}, "gap_eV": {"r²SCAN+rVV10": 3.28, "HSE06-D3(BJ)": 4.18}, "dipole_e_Å": 0.32, "other_bonds_since_the_reactants": "Zr104–C155 formed"}, {"state": "the path's end", "is": "a minimum", "energy_eV": 0.94, "lengths_Å": {"H158–O106": 0.97, "O157–C156": 2.86, "C155–H158": 3.27}, "bonded_neighbours_Å": {"O106": "H158 0.97, Zr101 2.27, Zr99 2.36, Zr104 2.42", "C155": "H160 1.08, H159 1.08, C156 1.33", "C156": "H161 1.08, H162 1.09, C155 1.33", "O157": "Zr93 1.98, Zr104 1.99", "H158": "O106 0.97"}, "bader_charges_e": {"O106": -1.33, "C155": -0.07, "C156": -0.06, "O157": -1.23, "H158": 0.6}, "gap_eV": {"r²SCAN+rVV10": 4.1, "HSE06-D3(BJ)": 5.22}, "dipole_e_Å": 0.34}, {"state": "the surface after the step", "is": "a minimum", "lengths_Å": {"H158–O106": 0.97}, "bonded_neighbours_Å": {"O106": "H158 0.97, Zr101 2.26, Zr99 2.36, Zr104 2.42", "O157": "Zr104 1.99, Zr93 2.00", "H158": "O106 0.97"}, "bader_charges_e": {"O106": -1.33, "O157": -1.23, "H158": 0.6}, "gap_eV": {"r²SCAN+rVV10": 4.11, "HSE06-D3(BJ)": 5.23}, "band_edges_from_the_vacuum_eV": {"r²SCAN+rVV10": {"highest_filled": -5.85, "lowest_empty": -1.74}, "HSE06-D3(BJ)": {"highest_filled": -6.58, "lowest_empty": -1.35}}, "dipole_e_Å": 0.29}, {"state": "the leaving gas", "is": "a molecule of C₂H₄", "bonded_neighbours_Å": {"C155": "H159 1.08, H160 1.08, C156 1.32", "C156": "H162 1.08, H161 1.08, C155 1.32"}, "bader_charges_e": {"C155": -0.03, "C156": -0.03}, "homo_lumo_gap_eV": {"r²SCAN+rVV10": 6.24, "HSE06-D3(BJ)": 7.1}}], "vibrations_at_its_top": {"method": "r²SCAN+rVV10, harmonic, with imaginary wavenumbers written as negative", "moving_atoms": "C2H5O2Zr", "zero_point_energy_less_the_reactants_eV": -0.07, "wavenumbers_per_cm": [3685, 3216, 3192, 3119, 3113, 1520, 1459, 1234, 1226, 1164, 1030, 839, 792, 747, 639, 596, 546, 448, 390, 387, 343, 286, 262, 256, 222, 201, 167, 147, 115, -388]}, "positions_Å": {"saddle 2": "Zr93 7.82 5.54 14.10; Zr99 2.03 5.82 14.35; Zr101 4.62 3.24 14.35; Zr104 5.20 7.46 14.81; O106 4.18 5.29 15.19; C155 5.08 7.43 17.30; C156 6.38 6.92 17.34; O157 6.86 6.40 15.62; H158 3.96 5.37 16.13; H159 4.93 8.50 17.40; H160 4.26 6.81 17.63; H161 7.22 7.60 17.44; H162 6.57 5.93 17.73", "the surface after the step": "Zr93 7.79 5.59 14.14; Zr99 2.03 5.83 14.34; Zr101 4.62 3.26 14.33; Zr104 5.26 7.44 14.69; O106 4.18 5.32 15.14; O157 6.70 6.41 15.60; H158 3.95 5.39 16.08"}}], "rates": {"about": "Rates are by transition-state theory, from each named method's energies on r²SCAN+rVV10's structures, with a value for each temperature. The spread is the range of the methods' logarithms. rev-vdW-DF2 and optB88-vdW are close kin, so their agreement shows little. Gases are ideal, with their translation, rigid rotation, symmetry number and spin. Calculated vibrations are r²SCAN+rVV10's harmonic ones, of the whole molecule and of the surface's light atoms that it engages. A small imaginary one counts as real, and any under 50 cm⁻¹ is raised to that. Every site is taken to cover 0.2 nm², to match the calculated one, to ignore its neighbours and to trap each molecule that strikes it while it's empty. Desorption follows from that by detailed balance. “At once” marks a constant over kT/h, about 10¹³ s⁻¹, where this theory fails and no spread is given. A reaction's rate is how fast an unreacted site is converted for good, if that were its only reaction. A layer's group that leaves as a molecule counts as lost only once it's in the gas. Tunnelling, other conformers and a weakly bound molecule's free gliding are left out, so the spread isn't the whole error. These are single steps on an ideal face, and not rates of growth.", "celsius": [150, 250, 350, 450], "reactions": [{"equation": "C₂H₅O* → C₂H₄ + O* + H*", "vibrations": "calculated", "over_its_transition_state": {"log10_prefactor_per_second_at_250_C": 12.8, "arrhenius_activation_energy_eV_at_250_C": {"r²SCAN+rVV10": 1.65, "rev-vdW-DF2": 1.64, "optB88-vdW": 1.67, "HSE06-D3(BJ)": 1.65, "ωB97M-V": 1.73}, "log10_rate_constant_per_second": {"r²SCAN+rVV10": [-6.8, -3.0, -0.5, 1.4], "rev-vdW-DF2": [-6.7, -3.0, -0.5, 1.4], "optB88-vdW": [-7.0, -3.2, -0.6, 1.2], "HSE06-D3(BJ)": [-6.8, -3.1, -0.5, 1.4], "ωB97M-V": [-7.7, -3.8, -1.1, 0.8], "spread": [1.0, 0.8, 0.6, 0.6]}}, "log10_reverse_rate_constant_per_second": {"r²SCAN+rVV10": [3.1, 4.8, 5.9, 6.7], "rev-vdW-DF2": [3.4, 5.0, 6.1, 6.9], "optB88-vdW": [2.8, 4.5, 5.7, 6.5], "HSE06-D3(BJ)": [2.9, 4.6, 5.8, 6.6], "ωB97M-V": [1.7, 3.6, 4.9, 5.9], "spread": [1.7, 1.4, 1.2, 1.0]}, "desorption_of_its_by_product": {"log10_prefactor_per_second_at_250_C": 15.6, "arrhenius_activation_energy_eV_at_250_C": {"r²SCAN+rVV10": 0.28, "optB88-vdW": 0.29, "HSE06-D3(BJ)": 0.32, "ωB97M-V": 0.31}, "log10_rate_constant_per_second": {"r²SCAN+rVV10": [12.2, 12.9, "at once", "at once"], "rev-vdW-DF2": ["at once", "at once", "at once", "at once"], "optB88-vdW": [12.2, 12.9, "at once", "at once"], "HSE06-D3(BJ)": [11.8, 12.6, 13.0, "at once"], "ωB97M-V": [11.9, 12.6, 13.1, "at once"]}}, "log10_rate_per_site_per_second": {"r²SCAN+rVV10": [-6.8, -3.0, -0.5, 1.4], "rev-vdW-DF2": [-6.7, -3.0, -0.5, 1.4], "optB88-vdW": [-7.0, -3.2, -0.6, 1.2], "HSE06-D3(BJ)": [-6.8, -3.1, -0.5, 1.4], "ωB97M-V": [-7.7, -3.8, -1.1, 0.8], "spread": [1.0, 0.8, 0.6, 0.6]}}]}, "notes_on_the_results": {"doubts": ["Every OH bridges two Zr, whereas half of those on the like face of HfO₂ are terminal, so the two differ in their sites as well as their cation."]}, "run_times": ["r²SCAN+rVV10 relaxation, with the learned potential PET-MAD choosing the steps, 2 runs (156 to 162 atoms): 107 to 227 s each on 16 vCPUs (Intel Xeon).", "r²SCAN+rVV10 single point, with a search for lower electronic states, 7 runs (156 to 162 atoms): 111 to 630 s each on 16 vCPUs (AMD EPYC, Intel Xeon).", "search for the step's paths with the learned potential PET-MAD and D3(BJ) (162 atoms): 2,216 s on 32 vCPUs (AMD EPYC).", "r²SCAN+rVV10 search for saddles and their ends in the DFT code, with the learned potential PET-MAD choosing the steps (162 atoms): 2,288 s on 16 vCPUs (Intel Xeon).", "r²SCAN+rVV10 relaxation of a molecule in the DFT code, with the learned potential PET-MAD choosing the steps (6 atoms): 30 s on 8 vCPUs (Intel Xeon).", "r²SCAN+rVV10 single point of a molecule in the DFT code, with a search for lower electronic states (6 atoms): 45 s on 8 vCPUs (Intel Xeon).", "rev-vdW-DF2 single point of a molecule in the DFT code, with a search for lower electronic states (6 atoms): 19 s on 8 vCPUs (Intel Xeon).", "optB88-vdW single point of a molecule in the DFT code, with a search for lower electronic states (6 atoms): 21 s on 8 vCPUs (Intel Xeon).", "HSE06-D3(BJ) single point of a molecule in the DFT code, with a search for lower electronic states (6 atoms): 21 s on 8 vCPUs (Intel Xeon).", "ωB97M-V single point of a molecule in the DFT code, with a search for lower electronic states (6 atoms): 57 s on 8 vCPUs (Intel Xeon).", "rev-vdW-DF2 single point, with a search for lower electronic states (162 atoms): 61 s on 16 vCPUs (AMD EPYC).", "optB88-vdW single point, with a search for lower electronic states (162 atoms): 282 s on 16 vCPUs (Intel Xeon).", "HSE06-D3(BJ) single point, with a search for lower electronic states (162 atoms): 1,116 s on 16 vCPUs (Intel Xeon).", "ωB97M-V single point, with a search for lower electronic states (162 atoms): 4,827 s on 16 vCPUs (Intel Xeon).", "rev-vdW-DF2 single points on 4 structures in the DFT code, with a search for lower electronic states (162 atoms): 697 s on 16 vCPUs (Intel Xeon).", "optB88-vdW single points on 4 structures in the DFT code, with a search for lower electronic states (162 atoms): 671 s on 16 vCPUs (Intel Xeon).", "HSE06-D3(BJ) single points on 4 structures in the DFT code, with a search for lower electronic states (162 atoms): 2,209 s on 16 vCPUs (AMD EPYC).", "ωB97M-V single points on 4 structures in the DFT code, with a search for lower electronic states (162 atoms): 8,129 s on 16 vCPUs (AMD EPYC).", "r²SCAN+rVV10 force constants by finite differences in the DFT code, 5 runs (156 to 162 atoms): 370 to 2,418 s each on 16 vCPUs (AMD EPYC, Intel Xeon).", "r²SCAN+rVV10 force constants by finite differences in the DFT code (6 atoms): 110 s on 8 vCPUs (AMD EPYC)."]}